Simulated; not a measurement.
{"formula": "K2NpHfO6", "space_group": "Fm-3m", "property": "refractive index and optical absorption", "method": {"name": "r²SCAN by independent particles, moved to HSE06's gap, without excitons, local fields, phonons or spin–orbit coupling", "program": "dft", "known_error": "We have no test on magnets, and in our tests on 54 other crystals with direct gaps over 1.2 eV, it missed the refractive index measured below the gap by 3% on average."}, "notes": ["In a magnet one shift for all transitions is crude, and those within an ion's own shell, which colour many such crystals, are missing. With Np, spin–orbit coupling could lower the edge by anything from almost nothing to about 1.2 eV, and no value from this spectrum is corrected for that. If p, d or f levels of Np form a band edge, spin–orbit coupling mixes them, which can brighten a weak or forbidden transition, though not one that parity forbids. r²SCAN misplaces the f levels of Np, so the transitions from or to them are unreliable.", "Spin–orbit coupling, which is left out, splits a partly filled f shell, and may change the gap and this spectrum markedly.", "The onsets share the error of HSE06's gap. We have no test on such magnets, and in our tests on four magnetic dioxides of actinides HSE06 missed the measured gap by 0.3 eV on average.", "The remaining notes are on the crystal's structure and ground state.", "A partly filled 5f shell has several states in r²SCAN, and a calculation can end in one that is up to 0.1 eV per atom above the lowest, with another gap and another ranking of the magnetic orders.", "The ground state's moments on neptunium are the spins alone, without the orbital moments that spin–orbit coupling brings. The real moments on neptunium, and their order, may be quite different, or they may vanish.", "r²SCAN puts the filled 5f levels of neptunium too high and the empty ones too low, so the real gap may be much wider than r²SCAN's, as it was by 1.5 to 2 eV in our tests of three dioxides.", "With spin–orbit coupling a gap in r²SCAN is usually too narrow, so it needn't be nearer the real one than the gap without.", "r²SCAN can choose the wrong magnetic order, or give one to a crystal that really has none."], "caution": "Some of these results are doubtful; see the notes after them.", "values": {"refractive_index_at_long_wavelengths": 2.07, "electronic_permittivity": 4.27, "refractive_index_at_589_nm": 2.13, "abbe_number": 21, "onset_of_direct_absorption_at_1_per_μm_eV": 4.25, "onset_above_band_gap_eV": 0.54, "onset_of_direct_absorption_at_10_per_μm_eV": 4.33, "direct_absorption_at_589_nm_per_μm": 0, "efficiency_of_an_ideal_solar_cell_0.5_μm_thick_by_direct_absorption_percent": 0.0}, "structure": {"cell": {"a": 8.309}, "sites": [["K", "8c", 0.25, 0.25, 0.25], ["Np", "4a", 0, 0, 0], ["Hf", "4b", 0.5, 0.5, 0.5], ["O", "24e", 0.2491, 0, 0]], "relaxed_in": "r²SCAN", "starting_structure": "a calculated one from the Alexandria database"}, "ground_state": {"method": "r²SCAN", "program": "dft", "energy_above_hull_meV_per_atom": 4, "magnetic_order": "antiferromagnetic"}, "notes_on_the_results": {"notes": ["Every transition is moved up by 1.59 eV, which makes the least direct gap 3.73 eV, as in HSE06. That is also its band gap, to within 0.02 eV.", "The transition across r²SCAN's least direct gap is forbidden or nearly so: its Kane energy 2|p|²/m is under 0.01 eV. The first transition at that point whose mean Kane energy is 1 eV or more lies 2.87 eV higher.", "Direct absorption that is under 1 per μm, but can still matter in a thick piece, begins at the least direct gap of 3.73 eV.", "The polarisations' onsets lie close together: their spread, from where one reaches 1 per μm to where all do, is 0.04 eV.", "Up to 11 eV, the mean ε₂, smoothed by 0.1 eV, has 8 peaks, of which the lowest in energy and the most prominent are 4.3 at 4.5 eV, 4.4 at 6.7 eV, 4.0 at 7.5 eV and 5.4 at 9.0 eV.", "The order of its spins splits polarisations that the given structure makes alike, so the spread of the onsets is unsure, and the birefringence may owe something to that order."]}, "run_times": {"this_property": ["HSE06 single point with band energies, 2 runs (20 atoms, 36 k-points, bands at 3 k-points, spin-polarised): 4.1 to 4.9 min each on 16 vCPUs (Intel Xeon).", "PBEsol+U single point, 2 runs (20 atoms, 16 k-points, spin-polarised): 14 to 20 s each on 4 vCPUs (Intel Xeon).", "PBEsol+U search for the lowest filling of the orbitals (20 atoms, 16 k-points, spin-polarised, light settings): 31 s on 4 vCPUs (Intel Xeon).", "r²SCAN single point with independent-particle optics, 2 runs (20 atoms, 256 k-points, spin-polarised): 23 s (1 k-point for the optics, 63 empty bands) and 6.5 min (96 empty bands, k·p interpolation between the k-points) on 16 vCPUs (AMD EPYC).", "Together these used 4.3 vCPU-hours."]}}